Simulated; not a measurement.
{"material": "amorphous Sb₃₂As₂₈S₄₀", "nominal_atomic_percent": {"As": 28.0, "S": 40.0, "Sb": 32.0}, "how_its_cells_were_made": "A learned potential (a NEP) cooled 6 melts of about 100 atoms (starting temperature 1200 K) at 0.7 K/ps, under 0.3 GPa, and another, PET-MAD, annealed them. VASP, in r²SCAN+rVV10 without spin, then relaxed each glass's atoms and volume at 0 K. The melts were cooled under a load, which was chosen to bring six trial glasses near their measured densities. So fast a quench leaves more disorder than a real glass has, and the composition may really crystallise or unmix.", "cell": "Number 4 of 6. One cell's values scatter about the glass's.", "atoms_in_the_cell": {"As": 28, "S": 40, "Sb": 32}, "structure": {"method": "A learned potential's quench, last relaxed in r²SCAN+rVV10 by our DFT code.", "cubic_cell_side_angstrom": 13.9, "positions_angstrom": {"As": [[6.99, 6.1, 4.11], [12.05, 3.14, 13.47], [0.0, 1.47, 13.59], [3.74, 12.03, 9.82], [9.76, 7.24, 5.93], [13.13, 5.02, 12.27], [4.67, 5.28, 3.91], [9.15, 9.06, 4.33], [3.17, 9.73, 9.08], [2.5, 10.59, 6.87], [3.25, 11.9, 1.55], [11.24, 6.3, 4.17], [10.84, 12.04, 10.98], [6.57, 12.78, 0.88], [3.33, 0.36, 2.25], [1.12, 3.8, 11.25], [7.57, 1.97, 7.2], [10.04, 7.62, 2.47], [4.86, 7.34, 0.62], [5.75, 1.01, 1.77], [3.33, 6.77, 2.45], [3.24, 13.67, 4.61], [5.68, 13.22, 5.02], [2.54, 12.9, 7.84], [5.48, 11.29, 2.48], [5.57, 0.42, 7.32], [12.88, 13.11, 13.31], [6.75, 8.52, 4.14]], "S": [[8.25, 6.56, 9.59], [10.25, 11.82, 2.85], [3.57, 2.16, 13.26], [9.62, 6.76, 13.02], [6.65, 1.02, 3.84], [2.67, 7.36, 11.84], [1.82, 5.94, 8.79], [3.36, 8.68, 3.6], [3.1, 1.96, 9.44], [7.8, 0.11, 11.83], [10.42, 4.02, 7.77], [11.2, 8.06, 7.41], [7.87, 9.65, 11.43], [6.89, 4.25, 12.73], [4.64, 4.79, 10.4], [13.21, 12.78, 5.06], [1.26, 4.79, 5.27], [4.89, 6.74, 7.2], [9.07, 3.74, 1.67], [4.77, 10.3, 12.37], [7.45, 2.66, 9.35], [13.37, 10.41, 8.44], [0.22, 8.34, 5.31], [1.17, 4.0, 1.69], [10.11, 0.27, 0.45], [10.08, 0.72, 5.0], [12.0, 5.57, 10.41], [0.48, 1.64, 11.42], [3.14, 1.89, 5.4], [0.38, 10.08, 12.02], [5.1, 3.92, 2.17], [13.71, 12.39, 1.44], [10.04, 11.67, 6.9], [4.56, 10.47, 5.96], [11.94, 3.0, 3.39], [13.5, 1.89, 6.8], [10.86, 1.55, 10.75], [11.2, 10.11, 13.84], [6.08, 3.42, 6.21], [0.2, 8.11, 1.63]], "Sb": [[7.47, 7.17, 11.86], [12.02, 13.58, 2.94], [2.98, 9.04, 13.59], [1.15, 12.4, 11.76], [9.45, 2.04, 12.78], [4.9, 2.44, 11.13], [6.34, 12.4, 9.0], [0.06, 12.76, 8.99], [1.07, 8.44, 10.28], [12.34, 9.88, 6.13], [11.64, 13.79, 6.75], [5.43, 8.2, 9.13], [9.75, 4.04, 4.0], [9.95, 9.67, 10.14], [2.59, 4.37, 13.51], [13.89, 5.75, 7.15], [3.57, 4.14, 8.27], [4.43, 12.62, 13.13], [8.91, 12.4, 4.86], [9.4, 4.3, 10.01], [12.0, 9.42, 2.16], [7.08, 5.6, 6.76], [6.67, 9.1, 1.49], [12.73, 3.56, 8.66], [9.26, 13.78, 9.76], [12.69, 4.65, 1.69], [1.1, 9.62, 3.39], [6.59, 10.13, 7.31], [9.13, 12.19, 13.12], [7.04, 5.11, 1.06], [0.82, 2.44, 4.72], [11.43, 8.22, 12.24]]}}, "density": {"method": "The volume that VASP's r²SCAN+rVV10 gave after the learned potential's quench.", "known_error": "It was about 4% under the measured density in 32 chalcogenide glasses and films.", "g_per_cm3": 4.5}, "thermal_conductivity": {"method": "Calculated by the harmonic theory of Allen and Feldman, in r²SCAN+rVV10 without spin, by our plane-wave PAW DFT code. That relaxed the cell's atoms again at its volume, to 0.003 eV/Å, and found its force constants by perturbation theory, at 300 eV and Γ. They were interpolated to 4×4×4 wavevectors, with the long-ranged forces of the Born charges. A mode's diffusivity sums its couplings to the others by the heat flux, and we gave that sum's delta function a Gaussian's standard deviation of 0.46 meV, which is four spacings of the lower half of the modes. The modes have Bose–Einstein statistics, and the structure is frozen at every temperature. Anharmonicity, the long free paths of sound waves, any electrons' heat and a film's interfaces are left out.", "known_error": "It usually reads low, and it failed its check on changes. For about 35 chalcogenide glasses and films at room temperature, it gave a median of about 0.75 of the measured value, and 0.6 to 1.15 for eight in ten. Most bulk selenides read about 0.7, as did Ge₂Sb₂Te₅, the best-measured film, while one laboratory's films and two Te-rich glasses mostly read high. It followed the changes among bulk Ge–Ga–Se glasses, but among like tellurides it did worse than assuming none. Other temperatures are unchecked, and many such glasses soften or crystallise below 600 K.", "at_300_k_w_per_m_k": 0.175, "along_x_y_and_z_at_300_k_w_per_m_k": [0.163, 0.184, 0.177], "by_temperature_w_per_m_k": {"100 K": 0.149, "150 K": 0.162, "200 K": 0.169, "250 K": 0.173, "300 K": 0.175, "400 K": 0.177, "500 K": 0.178, "600 K": 0.179}}, "dielectric_response": {"method": "Perturbation theory in r²SCAN+rVV10 by our DFT code, on one shifted k-point, with the ions' part from the harmonic modes at Γ. One soft mode can dominate that part in a cell.", "known_error": "These weren't checked against measurements, and defect levels in a quenched cell's gap can inflate them. In 99 chalcogenide cells the electronic constant was a median 6% above that of a method in VASP, and the static one 9%.", "electronic_dielectric_constant": 11.2, "static_dielectric_constant": 20.5, "mean_born_charges_e": {"As": 0.17, "S": -2.2, "Sb": 2.6}}, "run_times": ["r²SCAN+rVV10 relaxation, perturbation theory with a field and Allen–Feldman sums in our DFT code (100 atoms): 753 s on 16 vCPUs (AMD EPYC)."]}